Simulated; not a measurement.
{"formula": "Ca4MgSe5", "space_group": "R-3m", "property": "spin–orbit splittings at the band edges", "method": {"name": "r²SCAN with spin–orbit coupling", "program": "dft", "known_error": "In our tests on 11 semiconductors with no atom heavier than tellurium, r²SCAN's split-off energies were typically 5% under the measured ones (in Carrier and Wei, arXiv:cond-mat/0403409), while its gaps are usually too narrow, and its spin splittings have had only one test against measurement (Sakano et al., arXiv:1205.3005)."}, "notes": ["The bands, and so the gap, were made self-consistent with spin–orbit coupling, with no atom moved.", "The crystal has an inversion, which with time reversal keeps every level twofold, so no band's spins are split.", "Coordinates of k are in the reciprocal axes of the conventional cell.", "The remaining notes are on the crystal's structure and ground state.", "The gap in r²SCAN+rVV10 is typically 20 to 30% too narrow, by our tests."], "values": {"r²SCAN_gap_without_the_coupling_eV": 2.52, "r²SCAN_gap_with_the_coupling_eV": 2.41, "valence_top_at": "Γ", "conduction_bottom_at": "zone-boundary point k = (0, 0.5, 1)", "valence_spin_splitting_meV": 0, "valence_spin_splitting_coefficient_α_eV_Å": 0, "conduction_spin_splitting_meV": 0, "conduction_spin_splitting_coefficient_α_eV_Å": 0}, "structure": {"cell": {"a": 4.114, "c": 50.422}, "sites": [["Ca", "6c", 0, 0, 0.2009], ["Ca", "6c", 0, 0, 0.3974], ["Mg", "3a", 0, 0, 0], ["Se", "3b", 0, 0, 0.5], ["Se", "6c", 0, 0, 0.0983], ["Se", "6c", 0, 0, 0.3038]], "relaxed_in": "r²SCAN+rVV10", "starting_structure": "a calculated one from the Alexandria database"}, "ground_state": {"method": "r²SCAN+rVV10", "program": "dft", "energy_above_hull_meV_per_atom": 14, "magnetic_order": "none"}, "notes_on_the_results": {"notes": ["Without the coupling, the valence edge at Γ has three levels within 69 meV. With it, the second pair of levels there lies 47 meV lower than the first, and the third 425 meV lower. The closest fit to one threefold level has a split-off energy of 397 meV. That doesn't count as a value, since without the coupling another level lies 411 meV lower, and the coupling here may be strong enough to mingle the two.", "Without the coupling, the conduction edge isn't a threefold level that lies clear of the other bands, so it gets no split-off energy."]}, "run_times": {"this_property": ["r²SCAN single point, 2 runs (10 atoms): 7 s (49 k-points) and 12 s (196 k-points) on 4 vCPUs (AMD EPYC).", "r²SCAN single point with band energies, 2 runs (10 atoms, 49 k-points): 8 s (bands at 8 k-points) and 13 s (bands at 28 k-points) on 4 vCPUs (AMD EPYC).", "r²SCAN+SOC single point with band energies (10 atoms, 49 k-points, with a search for the band edges over many further k-points): 13 s on 16 vCPUs (AMD EPYC).", "Together these used 6.1 vCPU-minutes."]}}